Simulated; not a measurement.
{"material": "amorphous Ga₀.₉Si₀.₁O₁.₅₅ on 4H-SiC", "family": "amorphous insulators on GaN and silicon carbide", "design": {"channel": "4H-SiC", "host": "Ga", "guest": "Si", "share": 0.1, "nitrogen": 0}, "what": "one periodic stack of amorphous Ga₀.₉Si₀.₁O₁.₅₅ and 4H-SiC(0001), with two interfaces", "formula": "Ga40C120H24O80Si124", "method": "Quenched from the melt with the learned potential PET-MAD, and partly relaxed in r²SCAN with the channel's inner planes held. The barriers use this stack's line-up, HSE06 edges for the channel, and dielectric-dependent PBE0 edges for the vibrating glass. The channel is two mirrored halves, whose backs are capped with hydrogen and face each other across a gap.", "check_against_measurements": {"summary": "Barriers for holes were compared with 18 photoemission values from three groups, mostly of simple oxides on GaN. A change of insulator within one group's values was 0.63 eV off, against 1.03 eV for predicting no change, but among the metal oxides alone it was hardly better than predicting no change. Barriers for electrons failed the same check (1.6 eV off, no better than no change), and oxynitrides, the interface's own dipole and the other properties are unchecked.", "properties": {"barrier for holes": {"bar": "missed, with an error in a change of 0.63 eV, where 0.5 was allowed and predicting no change gives 1.03", "least_change_taken_as_resolved": "0.65 eV"}}, "failed": {"barrier for electrons": "an error in a change of 1.63 eV, against a bar of 0.50 and 1.60 for predicting no change"}}, "known_limit": "Against 12 measured cases on GaN and SiC, ten of this method's conduction edges were within about 0.8 eV, as often high as low. MgO's was about 3 eV too low, and that of an oxide of Al and Ti 1.5 eV too high. So a change in the barrier for electrons between insulators was no better than predicting none.", "caveats": ["By our own rule, a cell is partly crystallised if its cations' strongest Bragg peak is over half a perfect crystal's. Glassy ones have 0.15 to 0.4 of it, and some lie between.", "The hybrid's gaps of these glasses can miss those of real films by about 2 eV either way. Silica's is 9.9 eV against a measured 8.9 (Afanas'ev and Stesmans, 2000), and MgO's barriers on GaN are 2.3 eV for holes and 0.1 for electrons, against a measured 1.2 and 2.8 (Supardan and colleagues, 2019)."], "quench_ps": 14.1, "partly_crystallised": false, "strongest_bragg_peak_of_the_cations": 0.298, "barriers_ev": {"electrons": -0.638, "holes": 2.665}, "r2scan_gap_at_one_k_point_ev": 1.046, "largest_force_left_ev_angstrom": 0.039, "structure_from_learned_potential": {"lattice_angstrom": [[9.228, 5.328, 0.0], [-9.228, 5.328, 0.0], [0.0, 0.0, 45.272]], "sites_fractional": [["Si", 0.9983, 0.5014, 0.6067], ["Si", 0.1686, 0.8367, 0.6078], ["Si", 0.9993, 0.0011, 0.6048], ["Si", 0.1699, 0.3381, 0.6059], ["Si", 0.3318, 0.6684, 0.6066], ["Si", 0.3363, 0.1695, 0.6061], ["Si", 0.5015, 0.5027, 0.6055], ["Si", 0.6664, 0.8359, 0.6046], ["Si", 0.5006, 0.005, 0.6067], ["Si", 0.6697, 0.3376, 0.6059], ["Si", 0.8327, 0.6684, 0.6065], ["Si", 0.8341, 0.1676, 0.6046], ["C", 0.1651, 0.6681, 0.5925], ["C", 0.3332, 0.0023, 0.592], ["C", 0.1684, 0.1693, 0.5925], ["C", 0.3352, 0.5031, 0.5915], ["C", 0.4988, 0.8358, 0.5925], ["C", 0.5022, 0.3356, 0.5916], ["C", 0.6665, 0.6689, 0.5916], ["C", 0.8337, 0.0017, 0.5901], ["C", 0.6688, 0.1705, 0.5918], ["C", 0.8343, 0.5021, 0.5918], ["C", 0.0011, 0.8348, 0.5925], ["C", 0.0015, 0.3357, 0.5922], ["Si", 0.1661, 0.667, 0.5506], ["Si", 0.333, 0.0002, 0.5504], ["Si", 0.1672, 0.1671, 0.5502], ["Si", 0.3337, 0.5007, 0.55], ["Si", 0.4993, 0.8336, 0.5504], ["Si", 0.5004, 0.3335, 0.55], ["Si", 0.6665, 0.6669, 0.55], ["Si", 0.8333, 0.0001, 0.5492], ["Si", 0.6668, 0.1674, 0.55], ["Si", 0.8336, 0.5003, 0.5501], ["Si", 0.0003, 0.8333, 0.5504], ["Si", 0.0004, 0.334, 0.5501], ["C", 0.1667, 0.5, 0.5359], ["C", 0.3333, 0.8333, 0.5359], ["C", 0.1667, 1.0, 0.5359], ["C", 0.3333, 0.3333, 0.5359], ["C", 0.5, 0.6667, 0.5359], ["C", 0.5, 0.1667, 0.5359], ["C", 0.6667, 0.5, 0.5359], ["C", 0.8333, 0.8333, 0.5359], ["C", 0.6667, 1.0, 0.5359], ["C", 0.8333, 0.3333, 0.5359], ["C", 0.0, 0.6667, 0.5359], ["C", 0.0, 0.1667, 0.5359], ["Si", 0.1667, 0.5, 0.4941], ["Si", 0.3333, 0.8333, 0.4941], ["Si", 0.1667, 1.0, 0.4941], ["Si", 0.3333, 0.3333, 0.4941], ["Si", 0.5, 0.6667, 0.4941], ["Si", 0.5, 0.1667, 0.4941], ["Si", 0.6667, 0.5, 0.4941], ["Si", 0.8333, 0.8333, 0.4941], ["Si", 0.6667, 1.0, 0.4941], ["Si", 0.8333, 0.3333, 0.4941], ["Si", 0.0, 0.6667, 0.4941], ["Si", 0.0, 0.1667, 0.4941], ["C", 0.1667, 0.6667, 0.4802], ["C", 0.3333, 0.0, 0.4802], ["C", 0.1667, 0.1667, 0.4802], ["C", 0.3333, 0.5, 0.4802], ["C", 0.5, 0.8333, 0.4802], ["C", 0.5, 0.3333, 0.4802], ["C", 0.6667, 0.6667, 0.4802], ["C", 0.8333, 0.0, 0.4802], ["C", 0.6667, 0.1667, 0.4802], ["C", 0.8333, 0.5, 0.4802], ["C", 0.0, 0.8333, 0.4802], ["C", 0.0, 0.3333, 0.4802], ["Si", 0.1667, 0.6667, 0.4385], ["Si", 0.3333, 0.0, 0.4385], ["Si", 0.1667, 0.1667, 0.4385], ["Si", 0.3333, 0.5, 0.4385], ["Si", 0.5, 0.8333, 0.4385], ["Si", 0.5, 0.3333, 0.4385], ["Si", 0.6667, 0.6667, 0.4385], ["Si", 0.8333, 0.0, 0.4385], ["Si", 0.6667, 0.1667, 0.4385], ["Si", 0.8333, 0.5, 0.4385], ["Si", 0.0, 0.8333, 0.4385], ["Si", 0.0, 0.3333, 0.4385], ["C", 1.0, 0.5, 0.4247], ["C", 0.1667, 0.8333, 0.4247], ["C", 0.0, 0.0, 0.4247], ["C", 0.1667, 0.3333, 0.4247], ["C", 0.3333, 0.6667, 0.4247], ["C", 0.3333, 0.1667, 0.4247], ["C", 0.5, 0.5, 0.4247], ["C", 0.6667, 0.8333, 0.4247], ["C", 0.5, 1.0, 0.4247], ["C", 0.6667, 0.3333, 0.4247], ["C", 0.8333, 0.6667, 0.4247], ["C", 0.8333, 0.1667, 0.4247], ["Si", 1.0, 0.5, 0.3829], ["Si", 0.1667, 0.8333, 0.3829], ["Si", 0.0, 0.0, 0.3829], ["Si", 0.1667, 0.3333, 0.3829], ["Si", 0.3333, 0.6667, 0.3829], ["Si", 0.3333, 0.1667, 0.3829], ["Si", 0.5, 0.5, 0.3829], ["Si", 0.6667, 0.8333, 0.3829], ["Si", 0.5, 1.0, 0.3829], ["Si", 0.6667, 0.3333, 0.3829], ["Si", 0.8333, 0.6667, 0.3829], ["Si", 0.8333, 0.1667, 0.3829], ["C", 0.1667, 0.6667, 0.3689], ["C", 0.3333, 0.0, 0.3689], ["C", 0.1667, 0.1667, 0.3689], ["C", 0.3333, 0.5, 0.3689], ["C", 0.5, 0.8333, 0.3689], ["C", 0.5, 0.3333, 0.3689], ["C", 0.6667, 0.6667, 0.3689], ["C", 0.8333, 0.0, 0.3689], ["C", 0.6667, 0.1667, 0.3689], ["C", 0.8333, 0.5, 0.3689], ["C", 0.0, 0.8333, 0.3689], ["C", 0.0, 0.3333, 0.3689], ["H", 0.1667, 0.6667, 0.3453], ["H", 0.3333, 0.0, 0.3453], ["H", 0.1667, 0.1667, 0.3453], ["H", 0.3333, 0.5, 0.3453], ["H", 0.5, 0.8333, 0.3453], ["H", 0.5, 0.3333, 0.3453], ["H", 0.6667, 0.6667, 0.3453], ["H", 0.8333, 0.0, 0.3453], ["H", 0.6667, 0.1667, 0.3453], ["H", 0.8333, 0.5, 0.3453], ["H", 0.0, 0.8333, 0.3453], ["H", 0.0, 0.3333, 0.3453], ["Si", 0.0, 0.4979, 0.0034], ["Si", 0.1657, 0.8306, 0.0001], ["Si", 0.9953, 0.9966, 0.9986], ["Si", 0.1662, 0.3341, 0.9992], ["Si", 0.3336, 0.6685, 0.0014], ["Si", 0.3335, 0.164, 0.9994], ["Si", 0.4995, 0.499, 0.0006], ["Si", 0.6587, 0.8266, 0.9985], ["Si", 0.5011, 0.9968, 0.9995], ["Si", 0.6645, 0.3325, 0.0021], ["Si", 0.8354, 0.6674, 0.0014], ["Si", 0.8293, 0.1681, 0.9983], ["C", 0.1661, 0.6657, 0.0151], ["C", 0.333, 0.9978, 0.0133], ["C", 0.1648, 0.165, 0.0121], ["C", 0.3334, 0.4999, 0.0139], ["C", 0.4993, 0.8316, 0.0147], ["C", 0.4977, 0.3321, 0.0144], ["C", 0.6672, 0.6657, 0.0135], ["C", 0.8278, 0.9978, 0.0118], ["C", 0.6646, 0.1665, 0.014], ["C", 0.8326, 0.4996, 0.0147], ["C", 0.9998, 0.8334, 0.0141], ["C", 0.9988, 0.3301, 0.0143], ["Si", 0.1671, 0.667, 0.0563], ["Si", 0.3334, 0.9997, 0.0552], ["Si", 0.1661, 0.1663, 0.0548], ["Si", 0.3333, 0.4998, 0.0556], ["Si", 0.5003, 0.8333, 0.0558], ["Si", 0.4992, 0.3328, 0.0559], ["Si", 0.6668, 0.667, 0.0556], ["Si", 0.8319, 0.9996, 0.0545], ["Si", 0.6663, 0.1662, 0.0556], ["Si", 0.8331, 0.5001, 0.0564], ["Si", 0.0, 0.8338, 0.0557], ["Si", 0.9998, 0.3321, 0.0557], ["C", 0.1667, 0.5, 0.0694], ["C", 0.3333, 0.8333, 0.0694], ["C", 0.1667, 1.0, 0.0694], ["C", 0.3333, 0.3333, 0.0694], ["C", 0.5, 0.6667, 0.0694], ["C", 0.5, 0.1667, 0.0694], ["C", 0.6667, 0.5, 0.0694], ["C", 0.8333, 0.8333, 0.0694], ["C", 0.6667, 1.0, 0.0694], ["C", 0.8333, 0.3333, 0.0694], ["C", 0.0, 0.6667, 0.0694], ["C", 0.0, 0.1667, 0.0694], ["Si", 0.1667, 0.5, 0.1112], ["Si", 0.3333, 0.8333, 0.1112], ["Si", 0.1667, 1.0, 0.1112], ["Si", 0.3333, 0.3333, 0.1112], ["Si", 0.5, 0.6667, 0.1112], ["Si", 0.5, 0.1667, 0.1112], ["Si", 0.6667, 0.5, 0.1112], ["Si", 0.8333, 0.8333, 0.1112], ["Si", 0.6667, 1.0, 0.1112], ["Si", 0.8333, 0.3333, 0.1112], ["Si", 0.0, 0.6667, 0.1112], ["Si", 0.0, 0.1667, 0.1112], ["C", 0.1667, 0.6667, 0.1252], ["C", 0.3333, 0.0, 0.1252], ["C", 0.1667, 0.1667, 0.1252], ["C", 0.3333, 0.5, 0.1252], ["C", 0.5, 0.8333, 0.1252], ["C", 0.5, 0.3333, 0.1252], ["C", 0.6667, 0.6667, 0.1252], ["C", 0.8333, 0.0, 0.1252], ["C", 0.6667, 0.1667, 0.1252], ["C", 0.8333, 0.5, 0.1252], ["C", 0.0, 0.8333, 0.1252], ["C", 0.0, 0.3333, 0.1252], ["Si", 0.1667, 0.6667, 0.1669], ["Si", 0.3333, 0.0, 0.1669], ["Si", 0.1667, 0.1667, 0.1669], ["Si", 0.3333, 0.5, 0.1669], ["Si", 0.5, 0.8333, 0.1669], ["Si", 0.5, 0.3333, 0.1669], ["Si", 0.6667, 0.6667, 0.1669], ["Si", 0.8333, 0.0, 0.1669], ["Si", 0.6667, 0.1667, 0.1669], ["Si", 0.8333, 0.5, 0.1669], ["Si", 0.0, 0.8333, 0.1669], ["Si", 0.0, 0.3333, 0.1669], ["C", 1.0, 0.5, 0.1806], ["C", 0.1667, 0.8333, 0.1806], ["C", 0.0, 0.0, 0.1806], ["C", 0.1667, 0.3333, 0.1806], ["C", 0.3333, 0.6667, 0.1806], ["C", 0.3333, 0.1667, 0.1806], ["C", 0.5, 0.5, 0.1806], ["C", 0.6667, 0.8333, 0.1806], ["C", 0.5, 1.0, 0.1806], ["C", 0.6667, 0.3333, 0.1806], ["C", 0.8333, 0.6667, 0.1806], ["C", 0.8333, 0.1667, 0.1806], ["Si", 1.0, 0.5, 0.2225], ["Si", 0.1667, 0.8333, 0.2225], ["Si", 0.0, 0.0, 0.2225], ["Si", 0.1667, 0.3333, 0.2225], ["Si", 0.3333, 0.6667, 0.2225], ["Si", 0.3333, 0.1667, 0.2225], ["Si", 0.5, 0.5, 0.2225], ["Si", 0.6667, 0.8333, 0.2225], ["Si", 0.5, 1.0, 0.2225], ["Si", 0.6667, 0.3333, 0.2225], ["Si", 0.8333, 0.6667, 0.2225], ["Si", 0.8333, 0.1667, 0.2225], ["C", 0.1667, 0.6667, 0.2364], ["C", 0.3333, 0.0, 0.2364], ["C", 0.1667, 0.1667, 0.2364], ["C", 0.3333, 0.5, 0.2364], ["C", 0.5, 0.8333, 0.2364], ["C", 0.5, 0.3333, 0.2364], ["C", 0.6667, 0.6667, 0.2364], ["C", 0.8333, 0.0, 0.2364], ["C", 0.6667, 0.1667, 0.2364], ["C", 0.8333, 0.5, 0.2364], ["C", 0.0, 0.8333, 0.2364], ["C", 0.0, 0.3333, 0.2364], ["H", 0.1667, 0.6667, 0.26], ["H", 0.3333, 0.0, 0.26], ["H", 0.1667, 0.1667, 0.26], ["H", 0.3333, 0.5, 0.26], ["H", 0.5, 0.8333, 0.26], ["H", 0.5, 0.3333, 0.26], ["H", 0.6667, 0.6667, 0.26], ["H", 0.8333, 0.0, 0.26], ["H", 0.6667, 0.1667, 0.26], ["H", 0.8333, 0.5, 0.26], ["H", 0.0, 0.8333, 0.26], ["H", 0.0, 0.3333, 0.26], ["Ga", 0.4923, 0.3189, 0.944], ["O", 0.1084, 0.6105, 0.7517], ["O", 0.5231, 0.8892, 0.8045], ["O", 0.7684, 0.7621, 0.9145], ["O", 0.148, 0.6038, 0.9171], ["Ga", 0.4931, 0.3512, 0.7265], ["O", 0.5686, 0.4479, 0.9135], ["Ga", 0.4479, 0.0626, 0.8944], ["O", 0.4371, 0.3118, 0.8107], ["O", 0.3225, 0.4841, 0.6915], ["Ga", 0.5089, 0.6433, 0.7097], ["Ga", 0.5826, 0.4916, 0.8281], ["O", 0.673, 0.6186, 0.8003], ["O", 0.6591, 0.8439, 0.8575], ["Si", 0.8671, 0.2508, 0.8151], ["O", 0.9745, 0.0345, 0.8884], ["Ga", 0.141, 0.3383, 0.7098], ["O", 0.3228, 0.6641, 0.6423], ["O", 0.5078, 0.049, 0.8566], ["O", 0.0439, 0.8526, 0.7007], ["O", 0.1746, 0.2004, 0.6926], ["O", 0.3421, 0.7394, 0.8589], ["O", 0.8214, 0.659, 0.6417], ["O", 0.6336, 0.3698, 0.8503], ["O", 0.1146, 0.341, 0.75], ["O", 0.3821, 0.0535, 0.8013], ["O", 0.6818, 0.0641, 0.7453], ["Ga", 0.5432, 0.0827, 0.7225], ["Ga", 0.1671, 0.739, 0.8445], ["Ga", 0.3623, 0.1816, 0.7757], ["Si", 0.2558, 0.705, 0.7332], ["O", 0.1517, 0.8192, 0.9647], ["O", 0.2224, 0.7082, 0.6981], ["Ga", 0.1361, 0.0023, 0.8838], ["O", 0.8525, 0.0023, 0.6879], ["O", 0.9982, 0.4983, 0.9666], ["Ga", 0.5242, 0.8862, 0.8457], ["O", 0.6258, 0.791, 0.9626], ["O", 0.3516, 0.6284, 0.7415], ["Ga", 0.0395, 0.1571, 0.7662], ["O", 0.8277, 0.1887, 0.9632], ["Ga", 0.3349, 0.3378, 0.6643], ["O", 0.8162, 0.5129, 0.6939], ["Ga", 0.1706, 0.5073, 0.9475], ["O", 0.9954, 0.4892, 0.6433], ["Ga", 0.843, 0.4964, 0.9478], ["O", 0.0118, 0.593, 0.8603], ["O", 0.3198, 0.1271, 0.8961], ["Ga", 0.1757, 0.5251, 0.6639], ["Ga", 0.7693, 0.9056, 0.8898], ["O", 0.1415, 0.1786, 0.8446], ["Ga", 0.691, 0.0004, 0.7827], ["O", 0.852, 0.4881, 0.9084], ["Ga", 0.3595, 0.8798, 0.7871], ["Si", 0.8291, 1.0, 0.6528], ["O", 0.0275, 0.3951, 0.6908], ["Ga", 0.1951, 0.7933, 0.9273], ["O", 0.6725, 0.2058, 0.6917], ["O", 0.9123, 0.8568, 0.8056], ["O", 0.5046, 0.491, 0.964], ["O", 0.6186, 0.2143, 0.9112], ["Ga", 0.5401, 0.1858, 0.8265], ["O", 0.6949, 0.1867, 0.8077], ["O", 0.679, 0.9797, 0.9142], ["O", 0.3511, 0.1712, 0.9635], ["Ga", 0.8468, 0.3705, 0.6775], ["Ga", 0.6751, 0.3898, 0.8897], ["O", 0.516, 0.213, 0.7478], ["Ga", 0.5894, 0.6268, 0.9317], ["O", 0.8845, 0.2195, 0.8491], ["O", 0.5215, 0.5278, 0.7414], ["O", 0.0686, 0.846, 0.9111], ["O", 0.9774, 0.0035, 0.641], ["O", 0.4324, 0.4932, 0.8506], ["Ga", 0.2197, 0.8681, 0.6816], ["O", 0.1459, 0.9121, 0.8483], ["O", 0.3268, 0.6723, 0.965], ["Ga", 0.3354, 0.4613, 0.7592], ["O", 0.8908, 0.134, 0.7937], ["Ga", 0.6751, 0.5265, 0.6659], ["O", 0.9441, 0.2885, 0.9055], ["O", 0.6853, 0.8579, 0.6408], ["O", 0.1632, 0.1173, 0.7886], ["O", 0.8342, 0.1491, 0.6413], ["Ga", 0.8604, 0.6838, 0.7135], ["Ga", 0.7706, 0.1715, 0.9248], ["Ga", 0.7426, 0.9435, 0.7253], ["O", 0.9669, 0.4145, 0.8058], ["O", 0.9837, 0.9819, 0.963], ["O", 0.5031, 0.4955, 0.6421], ["O", 0.7163, 0.8492, 0.7676], ["Ga", 0.3608, 0.5872, 0.8754], ["O", 0.9485, 0.0278, 0.7368], ["Ga", 0.0311, 0.0173, 0.7002], ["O", 0.8545, 0.7084, 0.7533], ["Ga", 0.0276, 0.2244, 0.8726], ["O", 0.4565, 0.6621, 0.9124], ["O", 0.5669, 0.8338, 0.7089], ["Ga", 0.1264, 0.5363, 0.7864], ["Ga", 0.5084, 0.8487, 0.9374], ["O", 0.689, 0.6622, 0.6952], ["O", 0.3475, 0.1837, 0.6428], ["O", 0.2065, 0.7241, 0.8056], ["Ga", 0.2838, 0.3462, 0.8262], ["O", 0.503, 0.0222, 0.6418], ["O", 0.5006, 0.3457, 0.6865], ["Ga", 0.5128, 0.1706, 0.6651], ["O", 0.6727, 0.3432, 0.643], ["O", 0.5158, 0.9875, 0.9645], ["Ga", 0.0188, 0.4761, 0.8876], ["O", 0.3475, 0.8736, 0.7471], ["Si", 0.7922, 0.7564, 0.7809], ["Ga", 0.9332, 0.8339, 0.938], ["O", 0.3858, 0.0345, 0.6953], ["O", 0.315, 0.278, 0.7479], ["O", 0.1698, 0.3526, 0.9632], ["O", 0.1715, 0.4285, 0.8753], ["O", 0.3805, 0.8894, 0.914], ["O", 0.6702, 0.3526, 0.9651], ["O", 0.1691, 0.8424, 0.6433], ["Ga", 0.0796, 0.9955, 0.8201], ["O", 0.2651, 0.4648, 0.7976], ["O", 0.1848, 0.3536, 0.6422], ["O", 0.8425, 0.6608, 0.9636]]}, "structure_after_r2scan": {"lattice_angstrom": [[9.228, 5.328, 0.0], [-9.228, 5.328, 0.0], [0.0, 0.0, 45.272]], "sites_fractional": [["Si", 0.9975, 0.499, 0.6058], ["Si", 0.1686, 0.8351, 0.6075], ["Si", 0.9993, 0.9996, 0.6044], ["Si", 0.1698, 0.3357, 0.605], ["Si", 0.3315, 0.6666, 0.6062], ["Si", 0.336, 0.1674, 0.6055], ["Si", 0.5014, 0.5008, 0.6051], ["Si", 0.6662, 0.8344, 0.6043], ["Si", 0.5003, 0.0033, 0.6062], ["Si", 0.6695, 0.3356, 0.6052], ["Si", 0.8326, 0.6666, 0.606], ["Si", 0.8339, 0.1662, 0.604], ["C", 0.1649, 0.6667, 0.5924], ["C", 0.3331, 0.0005, 0.5918], ["C", 0.1681, 0.1673, 0.5922], ["C", 0.3353, 0.5017, 0.5913], ["C", 0.4986, 0.8342, 0.5924], ["C", 0.5019, 0.3341, 0.5914], ["C", 0.6664, 0.6677, 0.5915], ["C", 0.8336, 0.0004, 0.59], ["C", 0.6686, 0.1687, 0.5915], ["C", 0.834, 0.5008, 0.5915], ["C", 0.0011, 0.8336, 0.5924], ["C", 0.0013, 0.3339, 0.5918], ["Si", 0.166, 0.6668, 0.5504], ["Si", 0.3329, 0.9998, 0.5502], ["Si", 0.1671, 0.1667, 0.55], ["Si", 0.3339, 0.5006, 0.5498], ["Si", 0.4992, 0.8332, 0.5503], ["Si", 0.5005, 0.3333, 0.5498], ["Si", 0.6663, 0.6667, 0.5498], ["Si", 0.8332, 0.9999, 0.5491], ["Si", 0.6669, 0.1671, 0.5498], ["Si", 0.8336, 0.5001, 0.5499], ["Si", 0.0003, 0.8331, 0.5503], ["Si", 0.0003, 0.3335, 0.5498], ["C", 0.1667, 0.5, 0.5359], ["C", 0.3333, 0.8333, 0.5359], ["C", 0.1667, 1.0, 0.5359], ["C", 0.3333, 0.3333, 0.5359], ["C", 0.5, 0.6667, 0.5359], ["C", 0.5, 0.1667, 0.5359], ["C", 0.6667, 0.5, 0.5359], ["C", 0.8333, 0.8333, 0.5359], ["C", 0.6667, 1.0, 0.5359], ["C", 0.8333, 0.3333, 0.5359], ["C", 0.0, 0.6667, 0.5359], ["C", 0.0, 0.1667, 0.5359], ["Si", 0.1667, 0.5, 0.4941], ["Si", 0.3333, 0.8333, 0.4941], ["Si", 0.1667, 1.0, 0.4941], ["Si", 0.3333, 0.3333, 0.4941], ["Si", 0.5, 0.6667, 0.4941], ["Si", 0.5, 0.1667, 0.4941], ["Si", 0.6667, 0.5, 0.4941], ["Si", 0.8333, 0.8333, 0.4941], ["Si", 0.6667, 1.0, 0.4941], ["Si", 0.8333, 0.3333, 0.4941], ["Si", 0.0, 0.6667, 0.4941], ["Si", 0.0, 0.1667, 0.4941], ["C", 0.1667, 0.6667, 0.4802], ["C", 0.3333, 0.0, 0.4802], ["C", 0.1667, 0.1667, 0.4802], ["C", 0.3333, 0.5, 0.4802], ["C", 0.5, 0.8333, 0.4802], ["C", 0.5, 0.3333, 0.4802], ["C", 0.6667, 0.6667, 0.4802], ["C", 0.8333, 0.0, 0.4802], ["C", 0.6667, 0.1667, 0.4802], ["C", 0.8333, 0.5, 0.4802], ["C", 0.0, 0.8333, 0.4802], ["C", 0.0, 0.3333, 0.4802], ["Si", 0.1667, 0.6667, 0.4385], ["Si", 0.3333, 0.0, 0.4385], ["Si", 0.1667, 0.1667, 0.4385], ["Si", 0.3333, 0.5, 0.4385], ["Si", 0.5, 0.8333, 0.4385], ["Si", 0.5, 0.3333, 0.4385], ["Si", 0.6667, 0.6667, 0.4385], ["Si", 0.8333, 0.0, 0.4385], ["Si", 0.6667, 0.1667, 0.4385], ["Si", 0.8333, 0.5, 0.4385], ["Si", 0.0, 0.8333, 0.4385], ["Si", 0.0, 0.3333, 0.4385], ["C", 1.0, 0.5, 0.4247], ["C", 0.1667, 0.8333, 0.4247], ["C", 0.0, 0.0, 0.4247], ["C", 0.1667, 0.3333, 0.4247], ["C", 0.3333, 0.6667, 0.4247], ["C", 0.3333, 0.1667, 0.4247], ["C", 0.5, 0.5, 0.4247], ["C", 0.6667, 0.8333, 0.4247], ["C", 0.5, 1.0, 0.4247], ["C", 0.6667, 0.3333, 0.4247], ["C", 0.8333, 0.6667, 0.4247], ["C", 0.8333, 0.1667, 0.4247], ["Si", 1.0, 0.5, 0.3829], ["Si", 0.1667, 0.8333, 0.3829], ["Si", 0.0, 0.0, 0.3829], ["Si", 0.1667, 0.3333, 0.3829], ["Si", 0.3333, 0.6667, 0.3829], ["Si", 0.3333, 0.1667, 0.3829], ["Si", 0.5, 0.5, 0.3829], ["Si", 0.6667, 0.8333, 0.3829], ["Si", 0.5, 1.0, 0.3829], ["Si", 0.6667, 0.3333, 0.3829], ["Si", 0.8333, 0.6667, 0.3829], ["Si", 0.8333, 0.1667, 0.3829], ["C", 0.1667, 0.6667, 0.3689], ["C", 0.3333, 0.0, 0.3689], ["C", 0.1667, 0.1667, 0.3689], ["C", 0.3333, 0.5, 0.3689], ["C", 0.5, 0.8333, 0.3689], ["C", 0.5, 0.3333, 0.3689], ["C", 0.6667, 0.6667, 0.3689], ["C", 0.8333, 0.0, 0.3689], ["C", 0.6667, 0.1667, 0.3689], ["C", 0.8333, 0.5, 0.3689], ["C", 0.0, 0.8333, 0.3689], ["C", 0.0, 0.3333, 0.3689], ["H", 0.1667, 0.6667, 0.3453], ["H", 0.3333, 0.0, 0.3453], ["H", 0.1667, 0.1667, 0.3453], ["H", 0.3333, 0.5, 0.3453], ["H", 0.5, 0.8333, 0.3453], ["H", 0.5, 0.3333, 0.3453], ["H", 0.6667, 0.6667, 0.3453], ["H", 0.8333, 0.0, 0.3453], ["H", 0.6667, 0.1667, 0.3453], ["H", 0.8333, 0.5, 0.3453], ["H", 0.0, 0.8333, 0.3453], ["H", 0.0, 0.3333, 0.3453], ["Si", 0.0002, 0.4977, 0.0032], ["Si", 0.1653, 0.8307, 1.0], ["Si", 0.9961, 0.9969, 0.9983], ["Si", 0.1665, 0.3338, 0.9991], ["Si", 0.3342, 0.6691, 0.0013], ["Si", 0.3331, 0.1639, 0.999], ["Si", 0.4994, 0.4994, 0.0008], ["Si", 0.6599, 0.8269, 0.9985], ["Si", 0.5018, 0.9971, 0.9991], ["Si", 0.6644, 0.3319, 0.0019], ["Si", 0.8351, 0.6668, 0.0013], ["Si", 0.8304, 0.1682, 0.9981], ["C", 0.1662, 0.6658, 0.0148], ["C", 0.3334, 0.9978, 0.0128], ["C", 0.165, 0.1649, 0.0119], ["C", 0.3336, 0.5003, 0.0137], ["C", 0.5001, 0.8321, 0.0144], ["C", 0.4978, 0.332, 0.0141], ["C", 0.6675, 0.6657, 0.0134], ["C", 0.8289, 0.9981, 0.0116], ["C", 0.6651, 0.1663, 0.0137], ["C", 0.8326, 0.4991, 0.0145], ["C", 0.9997, 0.8333, 0.0139], ["C", 0.9992, 0.3303, 0.0141], ["Si", 0.167, 0.6669, 0.0562], ["Si", 0.3334, 0.9996, 0.055], ["Si", 0.1661, 0.1662, 0.0547], ["Si", 0.3333, 0.4999, 0.0556], ["Si", 0.5003, 0.8333, 0.0557], ["Si", 0.4991, 0.3326, 0.0558], ["Si", 0.6669, 0.667, 0.0556], ["Si", 0.832, 0.9996, 0.0545], ["Si", 0.6662, 0.1661, 0.0554], ["Si", 0.8331, 0.4999, 0.0563], ["Si", 1.0, 0.8337, 0.0556], ["Si", 0.9998, 0.332, 0.0557], ["C", 0.1667, 0.5, 0.0694], ["C", 0.3333, 0.8333, 0.0694], ["C", 0.1667, 1.0, 0.0694], ["C", 0.3333, 0.3333, 0.0694], ["C", 0.5, 0.6667, 0.0694], ["C", 0.5, 0.1667, 0.0694], ["C", 0.6667, 0.5, 0.0694], ["C", 0.8333, 0.8333, 0.0694], ["C", 0.6667, 1.0, 0.0694], ["C", 0.8333, 0.3333, 0.0694], ["C", 0.0, 0.6667, 0.0694], ["C", 0.0, 0.1667, 0.0694], ["Si", 0.1667, 0.5, 0.1112], ["Si", 0.3333, 0.8333, 0.1112], ["Si", 0.1667, 1.0, 0.1112], ["Si", 0.3333, 0.3333, 0.1112], ["Si", 0.5, 0.6667, 0.1112], ["Si", 0.5, 0.1667, 0.1112], ["Si", 0.6667, 0.5, 0.1112], ["Si", 0.8333, 0.8333, 0.1112], ["Si", 0.6667, 1.0, 0.1112], ["Si", 0.8333, 0.3333, 0.1112], ["Si", 0.0, 0.6667, 0.1112], ["Si", 0.0, 0.1667, 0.1112], ["C", 0.1667, 0.6667, 0.1252], ["C", 0.3333, 0.0, 0.1252], ["C", 0.1667, 0.1667, 0.1252], ["C", 0.3333, 0.5, 0.1252], ["C", 0.5, 0.8333, 0.1252], ["C", 0.5, 0.3333, 0.1252], ["C", 0.6667, 0.6667, 0.1252], ["C", 0.8333, 0.0, 0.1252], ["C", 0.6667, 0.1667, 0.1252], ["C", 0.8333, 0.5, 0.1252], ["C", 0.0, 0.8333, 0.1252], ["C", 0.0, 0.3333, 0.1252], ["Si", 0.1667, 0.6667, 0.1669], ["Si", 0.3333, 0.0, 0.1669], ["Si", 0.1667, 0.1667, 0.1669], ["Si", 0.3333, 0.5, 0.1669], ["Si", 0.5, 0.8333, 0.1669], ["Si", 0.5, 0.3333, 0.1669], ["Si", 0.6667, 0.6667, 0.1669], ["Si", 0.8333, 0.0, 0.1669], ["Si", 0.6667, 0.1667, 0.1669], ["Si", 0.8333, 0.5, 0.1669], ["Si", 0.0, 0.8333, 0.1669], ["Si", 0.0, 0.3333, 0.1669], ["C", 1.0, 0.5, 0.1806], ["C", 0.1667, 0.8333, 0.1806], ["C", 0.0, 0.0, 0.1806], ["C", 0.1667, 0.3333, 0.1806], ["C", 0.3333, 0.6667, 0.1806], ["C", 0.3333, 0.1667, 0.1806], ["C", 0.5, 0.5, 0.1806], ["C", 0.6667, 0.8333, 0.1806], ["C", 0.5, 1.0, 0.1806], ["C", 0.6667, 0.3333, 0.1806], ["C", 0.8333, 0.6667, 0.1806], ["C", 0.8333, 0.1667, 0.1806], ["Si", 1.0, 0.5, 0.2225], ["Si", 0.1667, 0.8333, 0.2225], ["Si", 0.0, 0.0, 0.2225], ["Si", 0.1667, 0.3333, 0.2225], ["Si", 0.3333, 0.6667, 0.2225], ["Si", 0.3333, 0.1667, 0.2225], ["Si", 0.5, 0.5, 0.2225], ["Si", 0.6667, 0.8333, 0.2225], ["Si", 0.5, 1.0, 0.2225], ["Si", 0.6667, 0.3333, 0.2225], ["Si", 0.8333, 0.6667, 0.2225], ["Si", 0.8333, 0.1667, 0.2225], ["C", 0.1667, 0.6667, 0.2364], ["C", 0.3333, 0.0, 0.2364], ["C", 0.1667, 0.1667, 0.2364], ["C", 0.3333, 0.5, 0.2364], ["C", 0.5, 0.8333, 0.2364], ["C", 0.5, 0.3333, 0.2364], ["C", 0.6667, 0.6667, 0.2364], ["C", 0.8333, 0.0, 0.2364], ["C", 0.6667, 0.1667, 0.2364], ["C", 0.8333, 0.5, 0.2364], ["C", 0.0, 0.8333, 0.2364], ["C", 0.0, 0.3333, 0.2364], ["H", 0.1667, 0.6667, 0.26], ["H", 0.3333, 0.0, 0.26], ["H", 0.1667, 0.1667, 0.26], ["H", 0.3333, 0.5, 0.26], ["H", 0.5, 0.8333, 0.26], ["H", 0.5, 0.3333, 0.26], ["H", 0.6667, 0.6667, 0.26], ["H", 0.8333, 0.0, 0.26], ["H", 0.6667, 0.1667, 0.26], ["H", 0.8333, 0.5, 0.26], ["H", 0.0, 0.8333, 0.26], ["H", 0.0, 0.3333, 0.26], ["Ga", 0.4923, 0.3232, 0.945], ["O", 0.114, 0.6076, 0.7529], ["O", 0.5307, 0.8901, 0.8049], ["O", 0.7755, 0.7625, 0.9147], ["O", 0.1523, 0.6027, 0.917], ["Ga", 0.4971, 0.3463, 0.726], ["O", 0.5712, 0.4475, 0.9136], ["Ga", 0.4533, 0.0609, 0.8945], ["O", 0.4424, 0.314, 0.8099], ["O", 0.3251, 0.4772, 0.6909], ["Ga", 0.5101, 0.6361, 0.7092], ["Ga", 0.5874, 0.4902, 0.8282], ["O", 0.6847, 0.6141, 0.8004], ["O", 0.6683, 0.8435, 0.8574], ["Si", 0.8703, 0.2454, 0.8145], ["O", 0.9801, 0.0339, 0.8879], ["Ga", 0.1431, 0.3334, 0.7089], ["O", 0.3202, 0.6586, 0.6421], ["O", 0.5119, 0.0457, 0.8566], ["O", 0.0433, 0.847, 0.6994], ["O", 0.1745, 0.1944, 0.6917], ["O", 0.3485, 0.7365, 0.8586], ["O", 0.8215, 0.6559, 0.6412], ["O", 0.6359, 0.368, 0.8507], ["O", 0.1181, 0.3337, 0.7491], ["O", 0.3899, 0.0542, 0.8013], ["O", 0.6831, 0.0559, 0.7446], ["Ga", 0.5477, 0.0807, 0.722], ["Ga", 0.173, 0.7384, 0.8451], ["Ga", 0.3686, 0.1804, 0.7756], ["Si", 0.2596, 0.7018, 0.7336], ["O", 0.1475, 0.818, 0.9643], ["O", 0.2241, 0.7075, 0.699], ["Ga", 0.1402, 0.0002, 0.8839], ["O", 0.8534, 0.0014, 0.6876], ["O", 0.9991, 0.4983, 0.9662], ["Ga", 0.5316, 0.8842, 0.8461], ["O", 0.628, 0.7914, 0.9623], ["O", 0.3525, 0.6207, 0.7405], ["Ga", 0.0424, 0.1506, 0.7656], ["O", 0.8306, 0.1888, 0.9628], ["Ga", 0.3365, 0.3323, 0.6636], ["O", 0.8189, 0.5078, 0.6928], ["Ga", 0.172, 0.5074, 0.9481], ["O", 0.9932, 0.4832, 0.6425], ["Ga", 0.8429, 0.4948, 0.9479], ["O", 0.0165, 0.5888, 0.8597], ["O", 0.3255, 0.1257, 0.8948], ["Ga", 0.1722, 0.5113, 0.6616], ["Ga", 0.775, 0.9049, 0.8903], ["O", 0.1466, 0.1786, 0.844], ["Ga", 0.6949, 0.9907, 0.7817], ["O", 0.8548, 0.4889, 0.9085], ["Ga", 0.3656, 0.8793, 0.7877], ["Si", 0.8295, 0.9994, 0.6524], ["O", 0.0294, 0.3897, 0.6899], ["Ga", 0.1996, 0.7917, 0.9278], ["O", 0.6746, 0.2009, 0.6911], ["O", 0.9213, 0.8584, 0.8039], ["O", 0.5049, 0.4927, 0.9639], ["O", 0.6254, 0.2124, 0.9102], ["Ga", 0.5465, 0.1838, 0.8269], ["O", 0.7009, 0.1921, 0.8073], ["O", 0.6816, 0.9785, 0.9137], ["O", 0.3493, 0.1715, 0.9629], ["Ga", 0.8483, 0.3654, 0.6762], ["Ga", 0.6768, 0.3883, 0.8902], ["O", 0.521, 0.2096, 0.7475], ["Ga", 0.5962, 0.6301, 0.9323], ["O", 0.8854, 0.2057, 0.848], ["O", 0.5233, 0.5212, 0.7409], ["O", 0.073, 0.8433, 0.9108], ["O", 0.9775, 0.0027, 0.6407], ["O", 0.4371, 0.4946, 0.8499], ["Ga", 0.2222, 0.8628, 0.6813], ["O", 0.1482, 0.9094, 0.8483], ["O", 0.3278, 0.6742, 0.9646], ["Ga", 0.3367, 0.4542, 0.7583], ["O", 0.8913, 0.1299, 0.7922], ["Ga", 0.6764, 0.5212, 0.6648], ["O", 0.9436, 0.286, 0.9042], ["O", 0.6865, 0.8572, 0.6404], ["O", 0.1685, 0.1158, 0.7884], ["O", 0.8346, 0.1484, 0.6409], ["Ga", 0.8625, 0.6773, 0.7125], ["Ga", 0.7735, 0.1701, 0.9247], ["Ga", 0.7442, 0.937, 0.7245], ["O", 0.9771, 0.4091, 0.8063], ["O", 0.9862, 0.9828, 0.9625], ["O", 0.5028, 0.4913, 0.6417], ["O", 0.7174, 0.8392, 0.767], ["Ga", 0.3647, 0.5844, 0.8759], ["O", 0.9506, 0.0203, 0.7363], ["Ga", 0.0314, 0.0118, 0.6992], ["O", 0.858, 0.7023, 0.7523], ["Ga", 0.0312, 0.2229, 0.8721], ["O", 0.4637, 0.6628, 0.9121], ["O", 0.5691, 0.8263, 0.7081], ["Ga", 0.1349, 0.5358, 0.7873], ["Ga", 0.512, 0.8491, 0.9377], ["O", 0.6899, 0.6551, 0.6946], ["O", 0.3475, 0.18, 0.6422], ["O", 0.2131, 0.724, 0.8062], ["Ga", 0.2895, 0.3457, 0.8258], ["O", 0.5033, 0.0196, 0.6414], ["O", 0.5022, 0.3398, 0.6861], ["Ga", 0.5136, 0.1664, 0.6646], ["O", 0.6734, 0.3403, 0.6425], ["O", 0.5169, 0.9883, 0.9639], ["Ga", 0.0223, 0.4759, 0.8881], ["O", 0.3547, 0.8694, 0.7477], ["Si", 0.7988, 0.7513, 0.7802], ["Ga", 0.9409, 0.8326, 0.9387], ["O", 0.3886, 0.0298, 0.6952], ["O", 0.3183, 0.2707, 0.747], ["O", 0.1712, 0.3519, 0.963], ["O", 0.1749, 0.4269, 0.875], ["O", 0.3832, 0.8863, 0.9136], ["O", 0.6692, 0.3517, 0.9647], ["O", 0.1712, 0.8406, 0.6431], ["Ga", 0.0846, 0.9953, 0.8201], ["O", 0.2707, 0.4618, 0.7969], ["O", 0.1848, 0.349, 0.6415], ["O", 0.8412, 0.6588, 0.9634]]}, "definitions": "The barrier for holes is the channel's valence edge less the insulator's, and that for electrons is the insulator's conduction edge less the channel's. By our own rule, the glass's valence edge passes over one filled level for every 20 anions, which in oxides usually puts it 0.2 to 0.7 eV under the highest, and with nitrogen can put it further. Its conduction edge passes over up to as many empty levels that are spread over fewer than ten atoms.", "run_times": ["r²SCAN and HSE06 on the channel's crystal (8 atoms): 8 s on 16 vCPUs (Intel Xeon).", "melt, quench and vibrations of the glass with PET-MAD, 6 runs (125 atoms): 2,671 to 3,158 s each on 4 vCPUs (AMD EPYC).", "r²SCAN relaxation of the glass in the DFT code, 6 runs (125 atoms): 157 to 601 s each on 16 vCPUs (AMD EPYC, Intel Xeon).", "levels of the glass in the DFT code, once with HSE06 and twice with dielectric-dependent PBE0, 6 runs (125 atoms): 372 to 672 s each on 16 vCPUs (AMD EPYC).", "melt and quench of the insulator on the channel with PET-MAD, 10 runs (292 atoms): 791 to 5,777 s each on 16 vCPUs (AMD EPYC, Intel Xeon).", "r²SCAN relaxation of the stack in the DFT code, 10 runs (388 atoms): 163 to 509 s each on 16 vCPUs (AMD EPYC, Intel Xeon)."]}